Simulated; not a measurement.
{"series": "Ions by the loss of I from MMeI, in the gas", "what_changes": "the central atom, M", "about": "These values are gathered from the members' own records, and the series may have further members that aren't given here. A pair of members is compared in the methods that have both. The methods disagree on it if two put it in opposite orders, each by more than any stated margin, and it's otherwise too close to tell if one is within that margin. Signs are counted likewise. A percentage is null where the mean size is within the margin. Agreement between methods doesn't show that they're right.", "quantities": [{"quantity": "the threshold at 0 K of dissociative attachment, with the electron on what is lost, in eV", "methods_and_checks": ["A threshold is the least energy that an electron has to bring for the parts at rest, with no barrier or resonance calculated, and a negative one means that the step gives out energy. Single points in PySCF, in a triple-zeta basis with diffuse functions (quadruple zeta for CCSD(T)), on ωB97X-D3(BJ) structures, with a shared spin–orbit shift and, unless the value is vertical, zero-point energy. A member may never have been made. Each ion has the lowest form that any start reached. Other isomers weren't searched for, and may lie lower. Thresholds of attachment aren't checked against measurements."], "members": [{"member": "e⁻ + ZnMeI → ZnMe + I⁻", "ωB97M-V": 0.5, "PBE0-D3(BJ)": 0.49, "r²SCAN-D4": 0.46, "B2GP-PLYP-D3(BJ)": 0.54, "CCSD(T)": 0.56}, {"member": "e⁻ + BMeI → BMe + I⁻", "ωB97M-V": -0.65, "PBE0-D3(BJ)": -0.16, "r²SCAN-D4": -0.08, "B2GP-PLYP-D3(BJ)": -0.38, "CCSD(T)": -0.63}, {"member": "e⁻ + AlMeI → AlMe + I⁻", "ωB97M-V": -0.95, "PBE0-D3(BJ)": -0.61, "r²SCAN-D4": -0.5, "B2GP-PLYP-D3(BJ)": -0.69, "CCSD(T)": -0.88}, {"member": "e⁻ + GaMeI → GaMe + I⁻", "ωB97M-V": -1.34, "PBE0-D3(BJ)": -1.1, "r²SCAN-D4": -1.03, "B2GP-PLYP-D3(BJ)": -1.14, "CCSD(T)": -1.33}, {"member": "e⁻ + InMeI → InMe + I⁻", "ωB97M-V": -1.34, "PBE0-D3(BJ)": -1.18, "r²SCAN-D4": -1.12, "B2GP-PLYP-D3(BJ)": -1.22, "CCSD(T)": -1.39}, {"member": "e⁻ + SiMeI → SiMe + I⁻", "ωB97M-V": 0.14, "PBE0-D3(BJ)": 0.14, "r²SCAN-D4": 0.07, "B2GP-PLYP-D3(BJ)": 0.15, "CCSD(T)": 0.07}, {"member": "e⁻ + GeMeI → GeMe + I⁻", "ωB97M-V": -0.13, "PBE0-D3(BJ)": -0.02, "r²SCAN-D4": -0.06, "B2GP-PLYP-D3(BJ)": 0.01, "CCSD(T)": -0.11}, {"member": "e⁻ + SnMeI → SnMe + I⁻", "ωB97M-V": -0.22, "PBE0-D3(BJ)": -0.12, "r²SCAN-D4": -0.17, "B2GP-PLYP-D3(BJ)": -0.04, "CCSD(T)": -0.19}], "agreement": {"margin": 0.05, "all methods": {"on_each_member's_sign": {"agree": 6, "disagree": 0, "too_close_to_tell": 2}, "on_each_pair's_order": {"agree": 24, "disagree": 1, "too_close_to_tell": 3}}, "PBE0-D3(BJ) against ωB97M-V": {"on_each_member's_sign": {"agree": 7, "disagree": 0, "too_close_to_tell": 1}, "on_each_pair's_order": {"agree": 26, "disagree": 0, "too_close_to_tell": 2}, "mean_difference": 0.179, "mean_absolute_difference_as_percent_of_the_mean_size": 27.5, "mean_absolute_difference_in_changes_between_members_as_percent_of_their_mean_size": 24.5}, "r²SCAN-D4 against ωB97M-V": {"on_each_member's_sign": {"agree": 8, "disagree": 0}, "on_each_pair's_order": {"agree": 25, "disagree": 1, "too_close_to_tell": 2}, "mean_difference": 0.195, "mean_absolute_difference_as_percent_of_the_mean_size": 33.8, "mean_absolute_difference_in_changes_between_members_as_percent_of_their_mean_size": 33.9}, "B2GP-PLYP-D3(BJ) against ωB97M-V": {"on_each_member's_sign": {"agree": 6, "disagree": 0, "too_close_to_tell": 2}, "on_each_pair's_order": {"agree": 26, "disagree": 0, "too_close_to_tell": 2}, "mean_difference": 0.153, "mean_absolute_difference_as_percent_of_the_mean_size": 23.1, "mean_absolute_difference_in_changes_between_members_as_percent_of_their_mean_size": 13.8}, "CCSD(T) against ωB97M-V": {"on_each_member's_sign": {"agree": 8, "disagree": 0}, "on_each_pair's_order": {"agree": 27, "disagree": 0, "too_close_to_tell": 1}, "mean_difference": 0.0113, "mean_absolute_difference_as_percent_of_the_mean_size": 6.3, "mean_absolute_difference_in_changes_between_members_as_percent_of_their_mean_size": 6.9}}}, {"quantity": "the threshold at 0 K of dissociative ionisation, in eV", "methods_and_checks": ["A threshold is the least energy that an electron has to bring for the parts at rest, with no barrier or resonance calculated, and a negative one means that the step gives out energy. Single points in PySCF, in a triple-zeta basis with diffuse functions (quadruple zeta for CCSD(T)), on ωB97X-D3(BJ) structures, with a shared spin–orbit shift and, unless the value is vertical, zero-point energy. A member may never have been made. Each ion has the lowest form that any start reached. Other isomers weren't searched for, and may lie lower. The check that follows covers only the members that are marked as within it. On 16 measured thresholds of dissociative ionisation (of halomethanes, three hydrides and three carbonyls), ωB97M-V is off by a mean of 0.25 eV (2.1%), which passes the limit of 3% that was set beforehand, as do its trends."], "members": [{"member": "e⁻ + ZnMeI → ZnMe⁺ + I + 2 e⁻", "ωB97M-V": 10.67, "PBE0-D3(BJ)": 10.77, "r²SCAN-D4": 10.9, "B2GP-PLYP-D3(BJ)": 10.69, "CCSD(T)": 10.74}, {"member": "e⁻ + BMeI → BMe⁺ + I + 2 e⁻", "ωB97M-V": 11.06, "PBE0-D3(BJ)": 11.34, "r²SCAN-D4": 11.28, "B2GP-PLYP-D3(BJ)": 11.14, "CCSD(T)": 11.17}, {"member": "e⁻ + AlMeI → AlMe⁺ + I + 2 e⁻", "ωB97M-V": 9.71, "PBE0-D3(BJ)": 10.0, "r²SCAN-D4": 10.06, "B2GP-PLYP-D3(BJ)": 9.89, "CCSD(T)": 9.91}, {"member": "e⁻ + GaMeI → GaMe⁺ + I + 2 e⁻", "ωB97M-V": 9.4, "PBE0-D3(BJ)": 9.58, "r²SCAN-D4": 9.69, "B2GP-PLYP-D3(BJ)": 9.54, "CCSD(T)": 9.5}, {"member": "e⁻ + InMeI → InMe⁺ + I + 2 e⁻", "ωB97M-V": 8.99, "PBE0-D3(BJ)": 9.08, "r²SCAN-D4": 9.14, "B2GP-PLYP-D3(BJ)": 9.01, "CCSD(T)": 8.97}, {"member": "e⁻ + SiMeI → SiMe⁺ + I + 2 e⁻", "ωB97M-V": 9.85, "PBE0-D3(BJ)": 10.2, "r²SCAN-D4": 10.25, "B2GP-PLYP-D3(BJ)": 10.02, "CCSD(T)": 10.02}, {"member": "e⁻ + GeMeI → GeMe⁺ + I + 2 e⁻", "ωB97M-V": 9.69, "PBE0-D3(BJ)": 9.97, "r²SCAN-D4": 10.06, "B2GP-PLYP-D3(BJ)": 9.88, "CCSD(T)": 9.83}, {"member": "e⁻ + SnMeI → SnMe⁺ + I + 2 e⁻", "ωB97M-V": 9.43, "PBE0-D3(BJ)": 9.63, "r²SCAN-D4": 9.71, "B2GP-PLYP-D3(BJ)": 9.59, "CCSD(T)": 9.52}], "agreement": {"margin": 0.05, "all methods": {"on_each_member's_sign": {"agree": 8, "disagree": 0}, "on_each_pair's_order": {"agree": 26, "disagree": 0, "too_close_to_tell": 2}}, "PBE0-D3(BJ) against ωB97M-V": {"on_each_member's_sign": {"agree": 8, "disagree": 0}, "on_each_pair's_order": {"agree": 26, "disagree": 0, "too_close_to_tell": 2}, "mean_difference": 0.221, "mean_absolute_difference_as_percent_of_the_mean_size": 2.2, "mean_absolute_difference_in_changes_between_members_as_percent_of_their_mean_size": 14.2}, "r²SCAN-D4 against ωB97M-V": {"on_each_member's_sign": {"agree": 8, "disagree": 0}, "on_each_pair's_order": {"agree": 26, "disagree": 0, "too_close_to_tell": 2}, "mean_difference": 0.286, "mean_absolute_difference_as_percent_of_the_mean_size": 2.9, "mean_absolute_difference_in_changes_between_members_as_percent_of_their_mean_size": 13.0}, "B2GP-PLYP-D3(BJ) against ωB97M-V": {"on_each_member's_sign": {"agree": 8, "disagree": 0}, "on_each_pair's_order": {"agree": 26, "disagree": 0, "too_close_to_tell": 2}, "mean_difference": 0.12, "mean_absolute_difference_as_percent_of_the_mean_size": 1.2, "mean_absolute_difference_in_changes_between_members_as_percent_of_their_mean_size": 10.3}, "CCSD(T) against ωB97M-V": {"on_each_member's_sign": {"agree": 8, "disagree": 0}, "on_each_pair's_order": {"agree": 26, "disagree": 0, "too_close_to_tell": 2}, "mean_difference": 0.107, "mean_absolute_difference_as_percent_of_the_mean_size": 1.1, "mean_absolute_difference_in_changes_between_members_as_percent_of_their_mean_size": 9.9}}}, {"quantity": "the threshold at 0 K of dissociative attachment, with the electron on what remains, in eV", "methods_and_checks": ["A threshold is the least energy that an electron has to bring for the parts at rest, with no barrier or resonance calculated, and a negative one means that the step gives out energy. Single points in PySCF, in a triple-zeta basis with diffuse functions (quadruple zeta for CCSD(T)), on ωB97X-D3(BJ) structures, with a shared spin–orbit shift and, unless the value is vertical, zero-point energy. A member may never have been made. Each ion has the lowest form that any start reached. Other isomers weren't searched for, and may lie lower. Thresholds of attachment aren't checked against measurements."], "members": [{"member": "e⁻ + ZnMeI → ZnMe⁻ + I", "ωB97M-V": 2.61, "PBE0-D3(BJ)": 2.71, "r²SCAN-D4": 2.73, "B2GP-PLYP-D3(BJ)": 2.69, "CCSD(T)": 2.64}, {"member": "e⁻ + InMeI → InMe⁻ + I", "ωB97M-V": 1.48, "PBE0-D3(BJ)": 1.57, "r²SCAN-D4": 1.59, "B2GP-PLYP-D3(BJ)": 1.59, "CCSD(T)": 1.4}, {"member": "e⁻ + SiMeI → SiMe⁻ + I", "ωB97M-V": 2.36, "PBE0-D3(BJ)": 2.21, "r²SCAN-D4": 2.08, "B2GP-PLYP-D3(BJ)": 2.32, "CCSD(T)": 2.18}, {"member": "e⁻ + GeMeI → GeMe⁻ + I", "ωB97M-V": 2.08, "PBE0-D3(BJ)": 2.1, "r²SCAN-D4": 1.98, "B2GP-PLYP-D3(BJ)": 2.18, "CCSD(T)": 2.0}, {"member": "e⁻ + SnMeI → SnMe⁻ + I", "ωB97M-V": 1.88, "PBE0-D3(BJ)": 1.92, "r²SCAN-D4": 1.8, "B2GP-PLYP-D3(BJ)": 2.03, "CCSD(T)": 1.82}], "agreement": {"margin": 0.05, "all methods": {"on_each_member's_sign": {"agree": 5, "disagree": 0}, "on_each_pair's_order": {"agree": 10, "disagree": 0}}, "PBE0-D3(BJ) against ωB97M-V": {"on_each_member's_sign": {"agree": 5, "disagree": 0}, "on_each_pair's_order": {"agree": 10, "disagree": 0}, "mean_difference": 0.02, "mean_absolute_difference_as_percent_of_the_mean_size": 3.8, "mean_absolute_difference_in_changes_between_members_as_percent_of_their_mean_size": 20.8}, "r²SCAN-D4 against ωB97M-V": {"on_each_member's_sign": {"agree": 5, "disagree": 0}, "on_each_pair's_order": {"agree": 10, "disagree": 0}, "mean_difference": -0.046, "mean_absolute_difference_as_percent_of_the_mean_size": 6.6, "mean_absolute_difference_in_changes_between_members_as_percent_of_their_mean_size": 36.9}, "B2GP-PLYP-D3(BJ) against ωB97M-V": {"on_each_member's_sign": {"agree": 5, "disagree": 0}, "on_each_pair's_order": {"agree": 10, "disagree": 0}, "mean_difference": 0.08, "mean_absolute_difference_as_percent_of_the_mean_size": 4.6, "mean_absolute_difference_in_changes_between_members_as_percent_of_their_mean_size": 15.0}, "CCSD(T) against ωB97M-V": {"on_each_member's_sign": {"agree": 5, "disagree": 0}, "on_each_pair's_order": {"agree": 10, "disagree": 0}, "mean_difference": -0.074, "mean_absolute_difference_as_percent_of_the_mean_size": 4.1, "mean_absolute_difference_in_changes_between_members_as_percent_of_their_mean_size": 16.1}}}]}